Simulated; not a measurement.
{"formula": "NaDySe2", "space_group": "R-3m", "property": "point defect", "of": {"defect": "interstitial Se"}, "method": {"name": "r²SCAN+rVV10 supercell at one k-point, searched from several starting structures in PBEsol, corrected for its size, and set against HSE06's band edges", "program": "VASP 6.6.1, with our DFT code for the band edges and the permittivity, and pydefect 0.10.1 for the correction"}, "notes": ["Charges from +2 to −2 were calculated, in a supercell of 48 atoms whose images lie 11.0 Å apart. There, at one mean-value k-point, away from Γ, VASP relaxed 16 defect structures with PBEsol, and then, with r²SCAN+rVV10, the best at each charge that the defect held. A relaxation stops, often at its first step in the second functional, once it is predicted to gain under 4 meV more in the first or 8 meV in the second, and that gain is counted. One that runs out of steps may have up to 50 meV left. The size correction (after Kumagai and Oba) uses a static permittivity of 8.8 to 15.2 by axis.", "The remaining notes are on the crystal's structure and ground state.", "Dy is calculated as trivalent, with its 4f electrons held in the core, so their moment and levels are left out. Its PAW file is pslibrary's, regenerated with an added f projector that was set by agreement with VASP.", "The gap in r²SCAN+rVV10 is usually too narrow, but the 4f levels that are left out, above all Pr's and Tb's, can really lie inside a wide gap, and make the real one narrower still."], "caution": "Some of these results are doubtful; see the notes after them.", "structure": {"cell": {"a": 4.103, "c": 20.584}, "sites": [["Na", "3a", 0, 0, 0], ["Dy", "3b", 0, 0, 0.5], ["Se", "6c", 0, 0, 0.2442]], "relaxed_in": "r²SCAN+rVV10", "starting_structure": "a calculated one from the Materials Project"}, "values": {"host_band_gap_eV": 2.62, "stable_charges": [2, 0, -2], "further_charges_may_be_stable": true, "transition_levels": [{"charges": "+2/0", "above_valence_band_eV": 0.32, "below_conduction_band_eV": 2.3}, {"charges": "0/-2", "above_valence_band_eV": 2.54, "below_conduction_band_eV": 0.07}], "formation_energy_with_fermi_level_at_valence_band_top_eV": {"+2": 1.25, "+1": 1.59, "0": 1.9, "-2": 6.98}, "formation_energy_with_fermi_level_in_mid_gap_eV": 1.9, "growth_for_these_energies": {"favours_the_defect": "most", "chemical_potentials_from_elements_at_0_K_eV": {"Se": 0.0}, "in_equilibrium_with": ["elemental Se"]}, "opposite_growth": {"chemical_potentials_from_elements_at_0_K_eV": {"Se": -3.85}, "in_equilibrium_with": ["elemental Na", "solid NaDy₃Se₄ from Alexandria"], "adds_to_formation_energy_eV": 3.85}}, "ground_state": {"method": "r²SCAN+rVV10", "program": "our DFT code", "energy_above_hull_meV_per_atom": 0, "magnetic_order_without_4f_moments": "none"}, "notes_on_the_results": {"notes": ["Aligned by the mean electrostatic potential, HSE06's valence-band top lies 0.27 eV below r²SCAN+rVV10's, and its conduction-band bottom 0.16 eV above r²SCAN+rVV10's, whose gap is 2.19 eV with the supercell's settings. The 4f electrons of Dy are held in the core, so any band edge, level or trapping that they would bring is left out. Unless it is said below, a deep level stays put while those edges move, so its depth changes by that edge's shift.", "The level (+2/0) takes more than one electron at once, but there the charge +1 lies 0.02 eV higher, so near that a negative U isn't shown. The level (0/−2) takes more than one electron at once (negative U), and there the charge −1 lies 0.28 eV higher with its hole self-trapped (and its self-interaction taken out).", "At a charge of −2, it has 1 Na at 2.50 Å, 3 Dy at 2.71 Å and 3 Se at 2.91 to 2.95 Å, and one Na atom has moved 0.8 Å away from it. At a charge of 0, it has 1 Se at 2.35 Å, 1 Na at 2.62 Å and 1 Dy at 2.72 Å, and one Se atom has moved 1.2 Å away from it. At a charge of +2, it has 3 Se at 2.54 to 2.59 Å and 1 Na at 2.66 Å, and one Na atom has moved 1.1 Å away from it.", "The following capture's numbers are only for information, and aren't settled, since one of its two states is never stable. At a charge of −1 the defect can capture an electron from the conduction-band bottom, which frees 0.35 eV. The atoms then move, by 4.1 amu^½ Å in mass-weighted distance, and give 0.53 eV to phonons, which is more than that, so it gives off no light. Of that relaxation, 0.11 eV is the correction for the cell's size, mostly for the ions' polarisation beyond it. The motion and its forces are only those within the cell. By the forces that set off that motion, the phonons' mean energy is 23 meV, and so the Huang–Rhys factor is 23. The two states' parabolas cross 0.02 eV up, which is the classical barrier to capture without light. Any error in HSE06's gap passes into these energies. This capture is at the level (−1/−2), 2.26 eV above the valence-band top and 0.35 eV below the conduction-band bottom. That isn't among the levels above, since the state at a charge of −1 misses being stable by 0.28 eV where it comes nearest. In that state the hole traps itself. It is shared by two Se, which close from 2.91 to 2.64 Å and hold 25% and 18% of its orbital.", "That near the conduction-band bottom, and at so high a charge, (0/−2) may not lie in the gap at all, given the error of the correction for the cell's size.", "With the Fermi level at the valence-band top, the formation energy is 4.71 eV at a charge of −1. By these runs that charge is never stable.", "The level (0/−2) lies inside r²SCAN's own conduction band, and would leave the gap if it moved with that edge to HSE06's. Only its likeliest places were calculated, so a lower one may have been missed. Only the nearest neighbours are listed, so longer bonds may be left out. HSE06 often makes so wide a gap too narrow, by a few tenths of an eV or, in the widest, by over 2 eV, so levels may lie further from one edge or both than is given, and one just inside the true gap may be missed. The edges' error also passes into the formation energies of charged states, and of those with a shallow or localised carrier."], "on_the_method": {"known_error": "This sort of defect wasn't checked systematically, but donors' levels deeper than 0.1 eV were 0.4 eV from measured ones on average, and anion vacancies' 0.6 eV; formation energies were 0.5 eV off for Schottky and Frenkel pairs, nearly all in halides, and a like calculation of neutral oxygen vacancies was 0.8 eV off."}}, "run_times": {"this_property": ["Our DFT code, r²SCAN single point, 2 runs (4 atoms): 6 s (108 k-points) and 8 s (400 k-points) on 4 vCPUs (AMD EPYC).", "Our DFT code, r²SCAN single point with band energies, 3 runs (4 atoms): from 6 s (108 k-points, bands at 8 k-points) to 7 s (196 k-points, bands at 4 k-points) on 4 vCPUs (AMD EPYC), summing to 20 s.", "Our DFT code, HSE06 single point (4 atoms, 108 k-points): 13 s on 16 vCPUs (AMD EPYC).", "Our DFT code, r²SCAN DFPT Γ-point phonons, permittivity and Born charges with their ground state (4 atoms, 108 k-points, 864-point k-mesh for the field's response in a reduced basis, 1,176-point k-mesh for the sum of the electric susceptibility): 4.5 min on 4 vCPUs (AMD EPYC).", "pydefect, finite-size charge corrections, 23 runs: 2 to 4 s each on 4 vCPUs (AMD EPYC), summing to 69 s.", "Its runs, timed or not, include those on the perfect crystal, and any on an element, but not those behind its hull of competing phases."]}}